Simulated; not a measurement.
{"formula": "FeNp2N3", "space_group": "Immm", "property": "Mössbauer parameters", "of": {"nucleus": "237Np"}, "method": {"name": "r²SCAN", "program": "dft", "known_error": "In our tests its isomer shifts missed 6 measured ones by 6 mm/s on average, of a range of 92."}, "notes": ["The parameters are for atoms at rest. They are calculated with harder PAW data than usual. Velocities are for the γ ray of 59.54 keV. The coupling is eQVzz, for the ground level's tabulated quadrupole moment Q of +3886 mb (Stone, IAEA, INDC(NDS)-0833, 2021).", "The isomer shift is against NpAl₂, from the density at the nucleus by a straight line that is fitted to the measured shifts of 6 sites. So few sites, of which only one is in a metal, make the known error itself unsure. The one of Np(VI) was missed by 16 mm/s when it was left out of the fit. We haven't compared this nucleus's calculated couplings with measured ones.", "Spin–orbit coupling is left out, which can move the gradients at and beside Np. In our tests it moved some heavy elements' by next to nothing, and Bi's in Bi₂Se₃ by over half.", "The gradients are those of the magnetic state, whose order, uneven filling of the orbitals or slight distortion can give a site a gradient or an asymmetry that the structure's symmetry forbids.", "The remaining notes are on the crystal's structure and ground state.", "A partly filled 5f shell has several states in r²SCAN, and a calculation can end in one that is up to 0.1 eV per atom above the lowest, with another gap and another ranking of the magnetic orders. In our tests, r²SCAN's volumes for metals with moments on uranium, plutonium or americium ran from 6% too small to 15% too large.", "The ground state's moments on neptunium are the spins alone, without the orbital moments that spin–orbit coupling brings. The real moments on neptunium, and their order, may be quite different, and in many such metals they vanish.", "DFT can miss strong correlation in the 5f bands of neptunium, so the real states at the Fermi level may be quite different.", "r²SCAN can give a metal moments that are too large, or that the real one lacks, and can choose the wrong order.", "r²SCAN puts the magnetic metals Cr, Fe and Co too low in energy beside many of their compounds, so this crystal's energy above the hull may be too high."], "structure": {"cell": {"a": 3.406, "b": 3.74, "c": 12.194}, "sites": [["Fe", "2a", 0, 0, 0], ["Np", "4i", 0, 0, 0.3553], ["N", "2d", 0.5, 0, 0.5], ["N", "4i", 0, 0, 0.1653]], "relaxed_in": "r²SCAN", "starting_structure": "a guess, made by putting other elements into another crystal's structure, and relaxing or resizing it with learned potentials"}, "values": {"sites": {"Np": {"isomer_shift_mm_per_s": 1, "quadrupole_coupling_mm_per_s": null}}}, "ground_state": {"method": "r²SCAN", "program": "dft", "energy_above_hull_meV_per_atom": 32, "magnetic_order": "ferrimagnetic"}, "notes_on_the_results": {"notes": ["At Np the calculation gives a quadrupole coupling eQVzz of −25.98 mm/s, from Vzz = −13.3 along c (towards a neighbouring N) and η = 0.51, with Vzz in 10²¹ V/m².", "No quadrupole coupling is given as a value, since the f shell may be partly filled, and this calculation can't be relied on for which of its orbitals are filled.", "No hyperfine field is given, since at Np it usually comes mostly from the 5f electrons' orbital moment, which needs spin–orbit coupling."]}, "run_times": {"this_property": ["r²SCAN single point with electric field gradients, 2 runs (6 atoms, spin-polarised, 800 eV cutoff): 4.0 min (2,688 k-points) and 5.4 min (5,760 k-points) on 16 vCPUs (Intel Xeon)."]}}